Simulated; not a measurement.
{"property": "how strain changes a point defect's energies", "host": "fcc Al", "formula": "Al", "defect": "Cd on a site of Al", "symbol": "Cd_Al", "method": "Plane-wave PAW DFT, in a supercell of 108 sites with 8×8×8 k-points, Methfessel–Paxton smearing of 0.2 eV and the defect's own symmetry, at 0 K and without vibrations, dispersion or spin–orbit coupling. It started on that site and was rattled and relaxed, and no other site was searched. PBEsol relaxed the atoms to 0.005 eV/Å without strain, and to 0.01 at each strain of the series. r²SCAN and RPBE each moved the atoms again, without strain. Each method has its own lattice and elastic constants, and its cutoff's middle is 390 eV in PBEsol, 450 eV in r²SCAN and 390 eV in RPBE. Each relaxed cell was searched for lower electronic states of that symmetry. A strained one starts from the unstrained structure and magnetic order, so another form may come lower under strain. Dipoles come from the stress less the perfect supercell's, averaged over the defect's own symmetry.", "known_error": "On about 4×4×4 k-points the main method (PBEsol, or RPBE in Fe, Co and Ni) missed 63 measured volumes of solutes and vacancies in elemental metals by just over 25% of their mean size on average, with every clear sign right, which narrowly fails a mark that was set beforehand. It was worst in iron and for both vacancies that were checked, whose contractions came out about twice the measured ones. No compound was checked. The series' departures from straight lines depend on the k-mesh, and are unsure.", "definitions": "Strain and stress are positive in tension. The conventional cell's a lies along x and its b in the plane of x and y, and tensors are listed as xx, yy, zz, yz, xz and xy. The elastic dipole is minus the formation energy's slope in the strain, with the atoms' chemical potentials fixed. The relaxation volume is that energy's slope in the pressure, where 1 Å³ is 6.24 meV/GPa. It's the crystal's change of volume at a fixed number of sites. An atom's listed neighbours are only its nearest, and may leave out bonds that are over about a tenth longer. Under biaxial strain the crystal is a film on the named plane with a free face, and under uniaxial stress a bar along the named direction with free sides, both by linear elasticity.", "notes": [], "host_crystal": {"space_group": "Fm-3m", "a_b_c_Å": {"PBEsol": [4.015, 4.015, 4.015], "r²SCAN": [3.994, 3.994, 3.994], "RPBE": [4.065, 4.065, 4.065]}, "volume_per_atom_Å3": {"PBEsol": 16.18, "r²SCAN": 15.93, "RPBE": 16.8}, "bulk_modulus_GPa": {"PBEsol": 82, "r²SCAN": 92, "RPBE": 76}, "elastic_constants_in_PBEsol_GPa": {"C11": 118, "C12": 64, "C44": 36}}, "structure_in_PBEsol": {"point_group_within_0.04_Å": "m-3m", "in_words": "One Cd has 12 Al at 2.89 Å, and lies on a site of Al, which in the perfect crystal has 12 neighbours at a mean 2.84 Å.", "nearest_atoms_Å": ["Cd 0.00 0.00 0.00", "Al 2.04 2.04 0.00", "Al 2.04 0.00 2.04", "Al 2.04 0.00 -2.04", "Al -2.04 2.04 0.00", "Al -2.04 -2.04 0.00", "Al 0.00 -2.04 -2.04", "Al -2.04 0.00 2.04", "Al 0.00 2.04 2.04", "Al 0.00 -2.04 2.04", "Al 2.04 -2.04 0.00", "Al -2.04 0.00 -2.04", "Al 0.00 2.04 -2.04"]}, "Bader_charges_and_volumes_in_PBEsol": "Cd -0.75 e and 21.5 Å³", "elastic_dipole_eV": {"PBEsol": [3.1, 3.1, 3.1, 0.0, 0.0, 0.0], "r²SCAN": [4.0, 4.0, 4.0, 0.0, 0.0, 0.0], "RPBE": [3.7, 3.7, 3.7, 0.0, 0.0, 0.0]}, "relaxation_volume_Å3": {"PBEsol": 6.0, "r²SCAN": 7.0, "RPBE": 7.8}, "slopes_of_the_formation_energy": {"meV_per_%_of_biaxial_strain": {"(1 1 1)": {"PBEsol": -35, "r²SCAN": -48, "RPBE": -40}}, "meV_per_%_of_strain_under_uniaxial_stress": {"[1 0 0]": {"PBEsol": -9, "r²SCAN": -14, "RPBE": -11}}}, "agreement_of_the_methods": "Each of the defect's volumes and slopes has 3 methods. Of the 3 that aren't close to zero, they agree on every sign, and their range is a median 28% of the largest size.", "series_in_PBEsol": {"hydrostatic_pressure": {"volume_change_%": [-1.5, 0.0, 1.5], "pressure_GPa": [1.28, 0.0, -1.19], "defect": {"change_in_formation_energy_meV": [47, 0, -46], "mean_distance_from_Cd_to_its_12_nearest_Al_Å": [2.873, 2.888, 2.902]}}, "biaxial_strain_on_(1 1 1)": {"strain_%": [-2.0, -1.0, 0.0, 1.0, 2.0], "stress_GPa": [-3.16, -1.48, 0.0, 1.28, 2.36], "volume_change_per_unit_strain": 1.12, "defect": {"change_in_formation_energy_meV": [76, 36, 0, -32, -65], "mean_distance_from_Cd_to_its_12_nearest_Al_Å": [2.866, 2.877, 2.888, 2.899, 2.911]}}, "uniaxial_stress_along_[1 0 0]": {"strain_%": [-1.0, 0.0, 1.0], "stress_GPa": [-0.74, 0.0, 0.73], "volume_change_per_unit_strain": 0.3, "defect": {"change_in_formation_energy_meV": [12, 0, -6], "mean_distance_from_Cd_to_its_12_nearest_Al_Å": [2.885, 2.888, 2.891]}}}, "run_times": ["PBEsol relaxation, in the DFT code (108 atoms): 16 s on 16 vCPUs (AMD EPYC).", "PBEsol relaxation and search for lower states of the perfect supercell, in the DFT code (108 atoms): 41 s on 16 vCPUs (AMD EPYC).", "PBEsol relaxation and search for lower states, in the DFT code (108 atoms): 162 s on 16 vCPUs (Intel Xeon).", "PBEsol relaxations and searches for lower states under strain of the perfect supercell, in the DFT code, 3 runs (108 atoms): 75 to 304 s each on 16 vCPUs (AMD EPYC).", "PBEsol relaxations and searches for lower states under strain, in the DFT code, 3 runs (108 atoms): 240 to 2,077 s each on 16 vCPUs (AMD EPYC, Intel Xeon).", "r²SCAN relaxation and search for lower states of the perfect supercell, in the DFT code (108 atoms): 57 s on 16 vCPUs (AMD EPYC).", "r²SCAN relaxation and search for lower states, in the DFT code (108 atoms): 134 s on 16 vCPUs (AMD EPYC).", "RPBE relaxation and search for lower states of the perfect supercell, in the DFT code (108 atoms): 39 s on 16 vCPUs (AMD EPYC).", "RPBE relaxation and search for lower states, in the DFT code (108 atoms): 168 s on 16 vCPUs (Intel Xeon)."]}